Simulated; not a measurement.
{"formula": "NiPSe3", "space_group": "R-3", "property": "Bader charges", "method": {"name": "r²SCAN+rVV10, with Bader's analysis of the density", "program": "our DFT code", "known_error": "In our tests on over 100 crystals, our DFT code's and VASP's mean charges of an element differed by 0.01 e in the median, and by about 0.3 e at most, in perchlorates, where our DFT code's match a calculation with all the electrons."}, "notes": ["A Bader charge is not an oxidation state: in a salt it's usually smaller, and in an alloy it also counts how the atoms share the space.", "Our own script averages the atoms' charges, and gives any maximum of the density on a bond between two like atoms of a non-metal or metalloid to those atoms.", "The remaining notes are on the crystal's structure and ground state.", "Without a U, the gap in r²SCAN+rVV10 of a compound with moments on an open d shell can be several times too narrow.", "r²SCAN+rVV10 can choose the wrong magnetic order, or give one to a crystal that really has none."], "caution": "The crystal's structure or ground state is in some doubt; see the notes after the results.", "values": {"mean_charges_e": {"Ni": 0.68, "P": 0.38, "Se": -0.35}, "mean_basin_volumes_Å3": {"Ni": 11.6, "P": 15.0, "Se": 26.8}}, "structure": {"cell": {"a": 6.137, "c": 19.688}, "sites": [["Ni", "6c", 0, 0, 0.1666], ["P", "6c", 0, 0, 0.4443], ["Se", "18f", 0.0002, 0.3502, 0.4194]], "relaxed_in": "r²SCAN+rVV10", "starting_structure": "a calculated one from the Alexandria database"}, "ground_state": {"method": "r²SCAN+rVV10", "program": "our DFT code", "energy_above_hull_meV_per_atom": 0, "magnetic_order": "antiferromagnetic"}, "notes_on_the_results": {"notes": ["The remaining notes are on the crystal's structure and ground state.", "In its magnetic order, a distortion strains the crystal by up to 0.2%, which is averaged out in the structure that is given."]}, "run_times": {"this_property": ["Our DFT code, r²SCAN+rVV10 single point with Bader charges (20 atoms, 90 k-points, spin-polarised): 56 s on 16 vCPUs (AMD EPYC)."]}}